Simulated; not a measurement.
{"material": "amorphous SiO₂/largely crystalline HfO₂ with an oxide layer of 75% Ge and 25% Ca", "family": "dipole layers between amorphous silica and largely crystalline hafnia", "design": {"dopant": "Ge", "codopant": "Ca", "share": 25}, "added_cations_1e14_per_cm2": {"Ca": 1.81, "Ge": 5.44}, "method": "Learned potentials made this structure. NEP89 quenched the two films, and PET-MAD relaxed them, and then, with every mass set to 25 u, melted the middle of the stack at 5000 K, held it at 3200 K for 4.5 ps, cooled it to 1400 K in 9 ps and then to 100 K, and relaxed it. r²SCAN at 500 eV (PAW, Γ point, dipole correction) then relaxed it for up to 12 steps, towards 0.12 eV/Å. Atoms tagged 0 stayed where the potentials put them, and those tagged 2 moved as one body. The undoped stacks' and crystalline oxides' values were calculated beforehand in the DFT code, with the same PAW files. A threshold shift is the vacuum step of a blank, which is the same stack with a layer of HfO₂, less this stack's.", "check_against_measurements": "This method missed its check: for six elements, differences between mean shifts were 0.32 V off, where 0.25 was allowed and predicting no change gives 0.44. That supports a large change's direction, and not its size. The other quantities are unchecked. No measured shift was compared for Ca. No measured shift was compared for Ge.", "limits": "There is no silicon channel, gate metal or fixed charge, and the layer was put at the interface by hand. The potentials have no explicit long-range electrostatics. PET-MAD's energies favour large dipoles more than r²SCAN's do, so it probably exaggerates differences between layers. The slab's free faces can set its gap. The melt's height is fixed by an assumed volume for each oxide, which the added thickness mostly repeats.", "note": "This is one small glass. Its step scatters from glass to glass by 0.6 to 1.2 V, depending on the layer, so only the mean of many is a prediction. A state's shares are as the DFT code divides it among the atoms, and another division would give other shares.", "zero_of_the_shifts": "The blank only adds HfO₂ to HfO₂, which should shift nothing, yet its vacuum step lies 0.26 ± 0.05 V from that of the stack with no layer, for an unknown cause. So the zero of these shifts is unsure by about that much, and those from the blank were mostly more negative than the measured ones. This layer's mean shift is negative from the blank and positive from the stack with no layer, so the calculation doesn't show which way it moves a threshold.", "threshold_shift_of_all_cells_V": {"mean": -0.26, "standard_error": 0.087, "cells": 128, "mean_from_the_stack_with_no_layer": 0.005}, "r2SCAN": {"vacuum_step_hafnia_less_silica_eV": 0.839, "slab_gap_eV": 1.624, "highest_filled_state_shares": {"Si": 0.0, "O": 0.95, "Hf": 0.05, "Ge": 0.0, "Ca": 0.0}, "lowest_empty_state_shares": {"Si": 0.14, "O": 0.53, "Hf": 0.0, "Ge": 0.31, "Ca": 0.02}, "threshold_shift_V": -2.634, "largest_force_left_eV_per_angstrom": 0.088, "dopants": {"Ca": {"effective_coordination_number": 5.21, "oxygen_bond_angstrom": 2.385, "share_of_its_oxygens_on_Si": 0.64, "share_of_its_oxygens_on_Hf": 0.45}, "Ge": {"effective_coordination_number": 4.05, "oxygen_bond_angstrom": 1.772, "share_of_its_oxygens_on_Si": 0.33, "share_of_its_oxygens_on_Hf": 0.62}}, "Si_O_Si_bridges": 42, "oxygens_on_one_Si": 12, "O_O_bonds": 0}, "structure_from_the_learned_potentials": {"cell_angstrom": [10.5, 10.5, 29.0], "elements": "Si O O Si O O Si O O O O O O O O O O O Si Si O Si O O O O Si Si O O Si O O Si Si O Si O Si Si O O O O Si Si O O O O O O O Si Si O O O Si Si Si O O Si O O O Si O O O Si O O O O Hf O O O O Hf O O O O Hf O O O O O O Hf O Hf O O Hf O O O O Hf Hf Hf Hf Hf O Hf Hf Hf Hf O Hf Hf Hf O Hf O O O O Hf O Hf O O O O O O O O O O Hf O O Hf O Hf O O O O O O O Ge O O Ge Ge O Ge O O Ge Ca O O Ge O Ca O", "tags": "0010011010001101100100001001101110110010011110000110110111001001011101011112112111121122221212222122122211212111212211221112211122121222112221121111111111111111111111", "positions_angstrom": [[9.808, 4.388, 6.053], [6.827, 3.411, 7.847], [9.801, 6.894, 12.049], [0.954, 9.727, 6.5], [6.502, 7.398, 5.504], [4.889, 6.79, 9.969], [3.052, 4.509, 9.218], [2.878, 5.903, 8.409], [8.388, 7.644, 9.865], [0.759, 0.532, 5.515], [5.803, 4.938, 6.056], [9.678, 7.114, 7.508], [6.088, 6.334, 15.029], [6.326, 8.846, 16.373], [9.866, 4.404, 7.668], [2.948, 8.287, 9.248], [7.49, 4.541, 13.854], [4.779, 7.23, 7.341], [6.358, 0.833, 6.488], [8.776, 0.41, 11.238], [8.28, 4.0, 5.659], [10.03, 7.358, 5.945], [0.396, 3.266, 5.56], [7.738, 0.859, 7.387], [6.147, 4.542, 10.224], [0.888, 8.255, 5.819], [6.811, 3.658, 6.25], [9.52, 8.085, 10.935], [2.242, 9.728, 11.232], [4.859, 0.7, 7.204], [0.126, 4.169, 9.039], [1.574, 2.095, 15.121], [8.465, 9.062, 17.817], [3.263, 0.778, 7.639], [5.829, 3.412, 9.103], [5.806, 2.557, 12.395], [3.914, 7.117, 8.684], [10.159, 9.804, 7.522], [5.844, 1.391, 11.291], [6.037, 6.415, 6.7], [4.265, 3.652, 8.666], [0.757, 4.11, 12.154], [5.97, 1.966, 9.793], [1.686, 3.719, 9.007], [5.04, 5.493, 10.939], [0.844, 1.93, 6.365], [7.196, 6.24, 7.858], [6.655, 10.052, 5.507], [10.175, 5.834, 5.378], [1.859, 1.874, 11.414], [0.068, 5.58, 9.836], [2.39, 1.992, 6.928], [0.369, 8.376, 10.078], [2.887, 0.656, 10.819], [7.415, 8.677, 5.902], [9.165, 9.418, 11.784], [10.059, 3.042, 10.062], [3.049, 0.907, 9.239], [9.21, 0.554, 8.034], [8.287, 7.394, 8.276], [0.347, 2.587, 11.403], [6.299, 2.237, 5.644], [8.869, 8.301, 5.257], [1.924, 8.308, 10.512], [10.222, 1.77, 7.565], [9.841, 3.298, 15.852], [7.193, 0.529, 11.559], [6.062, 5.204, 13.883], [7.6, 8.695, 7.544], [9.048, 0.447, 9.64], [2.43, 9.941, 7.168], [0.916, 3.224, 16.111], [6.194, 2.634, 19.849], [6.797, 1.658, 15.02], [6.615, 5.256, 20.075], [6.294, 9.018, 23.732], [0.679, 2.006, 19.595], [2.527, 5.352, 20.063], [2.795, 9.021, 23.734], [4.304, 0.27, 19.069], [9.73, 0.247, 20.149], [0.208, 8.949, 15.026], [8.988, 10.328, 15.398], [4.54, 6.615, 21.729], [1.786, 4.514, 15.435], [4.495, 2.98, 18.174], [4.538, 2.617, 23.305], [9.792, 6.579, 23.69], [1.042, 9.34, 21.92], [2.792, 3.766, 23.743], [7.58, 3.46, 17.258], [6.289, 1.324, 23.676], [4.456, 8.43, 17.987], [2.792, 10.455, 22.2], [1.034, 1.369, 21.72], [6.294, 10.456, 22.203], [4.538, 1.365, 21.72], [7.112, 0.854, 17.765], [9.793, 10.459, 22.206], [9.794, 9.023, 23.738], [2.803, 2.655, 19.92], [4.543, 9.338, 21.914], [8.042, 1.368, 21.724], [4.544, 7.871, 23.31], [2.931, 4.279, 18.486], [8.044, 1.542, 19.594], [1.039, 2.617, 23.31], [8.338, 1.779, 16.431], [6.287, 3.766, 23.733], [0.89, 6.616, 19.648], [7.97, 6.744, 19.583], [6.188, 4.258, 18.427], [8.045, 7.872, 23.311], [9.672, 1.225, 17.915], [6.29, 5.206, 22.209], [2.791, 5.207, 22.216], [5.292, 6.99, 16.76], [1.615, 10.073, 14.104], [1.043, 7.873, 23.315], [9.79, 1.327, 23.681], [9.749, 7.918, 19.604], [1.662, 8.375, 19.035], [6.64, 0.111, 20.174], [9.792, 5.209, 22.217], [8.045, 6.617, 21.728], [10.314, 9.57, 18.608], [7.135, 6.119, 17.657], [3.413, 0.098, 16.321], [8.043, 4.091, 21.923], [8.046, 9.34, 21.918], [1.54, 5.869, 17.691], [2.792, 6.578, 23.686], [0.917, 7.073, 14.9], [2.788, 1.324, 23.671], [1.041, 4.093, 21.928], [6.295, 6.576, 23.681], [6.129, 9.644, 18.515], [9.776, 5.496, 20.026], [4.537, 4.088, 21.918], [8.04, 2.62, 23.31], [9.789, 3.768, 23.742], [2.866, 9.651, 17.986], [1.364, 3.113, 17.693], [1.038, 6.62, 21.732], [0.905, 9.291, 16.775], [8.955, 7.72, 15.341], [1.985, 6.915, 11.452], [3.532, 4.732, 10.808], [4.923, 4.028, 14.383], [5.556, 2.364, 14.133], [9.495, 2.878, 19.944], [4.542, 5.393, 17.817], [8.039, 8.98, 16.119], [4.504, 1.924, 19.733], [4.398, 0.637, 11.417], [2.657, 0.689, 14.93], [5.371, 5.77, 12.475], [1.534, 0.363, 18.89], [1.945, 6.237, 16.005], [2.788, 3.625, 13.482], [3.901, 1.609, 14.025], [9.772, 1.505, 11.99], [0.567, 5.814, 11.487], [3.511, 6.876, 15.792], [8.378, 5.346, 15.754], [6.611, 8.094, 19.581]]}, "structure_after_r2SCAN": {"cell_angstrom": [10.5, 10.5, 29.0], "elements": "Si O O Si O O Si O O O O O O O O O O O Si Si O Si O O O O Si Si O O Si O O Si Si O Si O Si Si O O O O Si Si O O O O O O O Si Si O O O Si Si Si O O Si O O O Si O O O Si O O O O Hf O O O O Hf O O O O Hf O O O O O O Hf O Hf O O Hf O O O O Hf Hf Hf Hf Hf O Hf Hf Hf Hf O Hf Hf Hf O Hf O O O O Hf O Hf O O O O O O O O O O Hf O O Hf O Hf O O O O O O O Ge O O Ge Ge O Ge O O Ge Ca O O Ge O Ca O", "tags": "0010011010001101100100001001101110110010011110000110110111001001011101011112112111121122221212222122122211212111212211221112211122121222112221121111111111111111111111", "positions_angstrom": [[9.808, 4.388, 6.053], [6.827, 3.411, 7.847], [9.754, 6.908, 12.014], [0.954, 9.727, 6.5], [6.502, 7.398, 5.504], [4.917, 6.826, 9.927], [3.053, 4.513, 9.222], [2.878, 5.903, 8.409], [8.389, 7.68, 9.851], [0.759, 0.532, 5.515], [5.803, 4.938, 6.056], [9.678, 7.114, 7.508], [5.868, 6.743, 14.958], [6.121, 9.402, 16.253], [9.866, 4.404, 7.668], [2.929, 8.275, 9.246], [7.408, 4.926, 13.904], [4.779, 7.23, 7.341], [6.358, 0.833, 6.488], [8.741, 0.461, 11.243], [8.28, 4.0, 5.659], [10.03, 7.358, 5.945], [0.396, 3.266, 5.56], [7.738, 0.859, 7.387], [6.15, 4.588, 10.206], [0.888, 8.255, 5.819], [6.811, 3.658, 6.25], [9.501, 8.132, 10.944], [2.285, 9.733, 11.239], [4.859, 0.7, 7.204], [0.133, 4.184, 9.038], [1.45, 2.679, 15.06], [8.312, 9.596, 17.68], [3.263, 0.778, 7.639], [5.83, 3.435, 9.113], [5.781, 2.719, 12.354], [3.914, 7.117, 8.684], [10.159, 9.804, 7.522], [5.823, 1.488, 11.331], [6.037, 6.415, 6.7], [4.265, 3.652, 8.666], [0.727, 4.146, 12.116], [5.974, 1.998, 9.805], [1.688, 3.727, 8.982], [5.046, 5.549, 10.92], [0.844, 1.93, 6.365], [7.196, 6.24, 7.858], [6.655, 10.052, 5.507], [10.175, 5.834, 5.378], [1.804, 1.873, 11.302], [0.084, 5.612, 9.792], [2.39, 1.992, 6.928], [0.361, 8.429, 10.102], [2.884, 0.684, 10.83], [7.415, 8.677, 5.902], [9.125, 9.463, 11.782], [10.042, 3.071, 10.046], [3.077, 0.884, 9.234], [9.21, 0.554, 8.034], [8.287, 7.394, 8.276], [0.335, 2.608, 11.388], [6.299, 2.237, 5.644], [8.869, 8.301, 5.257], [1.921, 8.328, 10.527], [10.222, 1.77, 7.565], [9.667, 3.838, 15.761], [7.17, 0.613, 11.585], [5.968, 5.546, 13.9], [7.6, 8.695, 7.544], [9.024, 0.46, 9.636], [2.43, 9.941, 7.168], [0.734, 3.792, 16.046], [5.988, 3.248, 19.771], [6.569, 1.988, 15.016], [6.412, 5.871, 19.98], [6.078, 9.641, 23.645], [0.484, 2.599, 19.544], [2.31, 5.974, 19.978], [2.58, 9.644, 23.647], [4.082, 0.888, 18.966], [9.526, 0.875, 20.051], [-0.028, 9.527, 14.94], [8.789, 10.889, 15.271], [4.325, 7.239, 21.642], [1.583, 5.095, 15.364], [4.288, 3.589, 18.109], [4.323, 3.241, 23.219], [9.576, 7.202, 23.604], [0.827, 9.963, 21.834], [2.576, 4.389, 23.656], [7.374, 4.022, 17.171], [6.074, 1.948, 23.59], [4.245, 9.026, 17.866], [2.577, 11.078, 22.113], [0.819, 1.993, 21.634], [6.079, 11.079, 22.117], [4.322, 1.988, 21.633], [6.938, 1.42, 17.703], [9.578, 11.083, 22.12], [9.578, 9.646, 23.651], [2.594, 3.276, 19.852], [4.328, 9.961, 21.828], [7.827, 1.992, 21.637], [4.328, 8.495, 23.223], [2.721, 4.894, 18.421], [7.827, 2.156, 19.528], [0.824, 3.241, 23.224], [8.161, 2.343, 16.358], [6.071, 4.39, 23.646], [0.67, 7.237, 19.583], [7.769, 7.367, 19.509], [5.985, 4.862, 18.346], [7.829, 8.495, 23.224], [9.484, 1.777, 17.785], [6.075, 5.829, 22.123], [2.575, 5.83, 22.129], [5.089, 7.565, 16.668], [1.343, 10.654, 13.942], [0.827, 8.497, 23.229], [9.575, 1.95, 23.594], [9.542, 8.561, 19.582], [1.43, 8.964, 18.877], [6.402, 0.724, 20.084], [9.577, 5.832, 22.13], [7.83, 7.241, 21.642], [10.106, 10.176, 18.518], [6.931, 6.706, 17.561], [3.213, 0.607, 16.181], [7.827, 4.715, 21.836], [7.831, 9.964, 21.831], [1.317, 6.454, 17.603], [2.577, 7.202, 23.6], [0.686, 7.649, 14.841], [2.573, 1.948, 23.584], [0.826, 4.716, 21.842], [6.08, 7.199, 23.594], [5.899, 10.256, 18.432], [9.562, 6.117, 19.907], [4.322, 4.712, 21.831], [7.825, 3.243, 23.224], [9.574, 4.392, 23.656], [2.653, 10.248, 17.898], [1.175, 3.702, 17.614], [0.823, 7.244, 21.646], [0.697, 9.927, 16.652], [8.72, 8.285, 15.194], [1.951, 6.93, 11.455], [3.543, 4.78, 10.792], [4.835, 4.356, 14.334], [5.37, 2.668, 14.076], [9.292, 3.49, 19.8], [4.332, 5.996, 17.734], [7.83, 9.546, 16.004], [4.291, 2.536, 19.668], [4.385, 0.725, 11.446], [2.414, 1.194, 14.818], [5.339, 5.978, 12.412], [1.334, 0.965, 18.805], [1.736, 6.831, 15.932], [2.685, 4.152, 13.599], [3.678, 2.05, 13.866], [9.731, 1.559, 11.979], [0.52, 5.844, 11.456], [3.311, 7.438, 15.671], [8.24, 5.902, 15.746], [6.406, 8.709, 19.47]]}, "run_times": ["melt and quench of 2 cells with the learned potential PET-MAD, 64 runs (166 atoms): 2,285 to 4,811 s each on 4 vCPUs (AMD EPYC, Intel Xeon).", "r²SCAN relaxation, 128 runs (166 atoms): 95 to 694 s each on 16 vCPUs (AMD EPYC, Intel Xeon).", "HSE06 single point, 4 runs (166 atoms): 393 to 558 s each on 16 vCPUs (AMD EPYC)."]}